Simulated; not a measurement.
{"property": "core-level binding energies and their shifts (XPS)", "surface": "bare α-Al₂O₃(0001)", "species": "aniline (aniline), adsorbed whole. Its N is bonded to 1 Al of the surface.", "structure_from": "r²SCAN+rVV10 in our DFT code relaxed it, after a search with a learned potential. It's the lowest structure found in which the adsorbate stays whole, and its reactions, which may lead lower, weren't searched for. In that functional it lies at -2.25 eV from the clean slab and the free adsorbate.", "series": ["Core levels after adsorption of ammonia and the primary amines, RNH2, on bare α-Al₂O₃(0001), changing the group R", "Core levels after adsorption of substituted benzenes on bare α-Al₂O₃(0001), changing the substituent", "Core levels after adsorption of aniline on bare oxides, changing the oxide", "Core levels after adsorption of aniline on bare Al₂O₃, changing its form and face", "Core levels after adsorption of aniline on α-Al₂O₃(0001), changing how the surface is ended"], "slab": "The slab was cut from the bulk crystal, with 4 Al–O₃–Al layers, of which the lowest is held. Its back is bare and relaxed. Here its cell has 56 Al, 84 O, N, 6 C and 7 H in all, on 1.37 nm², which makes 0.73 of the added species per nm².", "definition": "A binding energy is the energy that takes one electron out of that atom's core shell, with the other electrons relaxed and the nuclei held, as in the main line of an X-ray photoelectron spectrum (XPS). It counts from the clean face's vacuum level, with the substrate's own lines held where they are on the clean face, as spectra are aligned in practice. A measured spectrum counts from the sample's Fermi level, and so lies several eV lower, so it's the distances between the lines here, the substrate's included, that compare with one. A shift is this line less the other, so that a positive one is a higher binding energy. Its initial-state part is the change in the depth of the shell's Kohn–Sham level without a hole, and its final-state part is the rest, which is negative where the hole is better screened. Satellites, multiplets and vibrations are left out.", "method": "Plane-wave PAW DFT in VASP 6.6.1, in r²SCAN, HSE06 and PBEsol, all on that one structure, with a cutoff of 450 eV, real-space projectors, Gaussian smearing of 0.05 eV, the Γ point, and the Coulomb kernel cut off across the vacuum. The PAW files are Al_GW, O, N_GW, C and H. Each energy is the difference of two self-consistent total energies, with and without the hole (ΔSCF). The hole is spherical and has no spin, and the rest of the core is frozen. The runs have no spin. The electron leaves the slab. Our own classical correction turns the thin slab, with a hole in every cell, into a thick solid with one hole. It treats the hole as a charge in a layered dielectric (after Komsa and Pasquarello, Phys. Rev. Lett. 110, 095505, 2013), whose permittivity is the slab's own answer to a field in r²SCAN. With a hole the bands' fillings are held, with few or no empty bands, so VASP's warnings of too few bands and of their order are expected. The energy is minimised until a step gains under 3 meV, or for at most 16 steps (twice, if those still gain over 30), in PBEsol from the ground state's orbitals, and then in each other functional from the last one's. That aims at the state which grows out of the ground state, though where the hole pulls an empty level down, electrons can drift into it. Charges are Bader's, from critic2, and count the hole's own. They're only a rough guide to a shift, since a hole makes its atom's basin swell, and the border between two atoms of one element moves easily. So a species' gain of Bader electrons overstates what the hole draws from the slab, most of all where its atom is bonded to the surface. A bond here is a distance within about 0.4 Å of the sum of two covalent radii.", "scale": "The calculation gives only differences, so each functional is made to match one measured line of each element, which no shift depends on: N 1s at 405.52 eV in NH3 gas (as given by Jana and Herbert, 2023); C 1s at 290.84 eV in CH4 gas (as given by Wang and Chong, 2025); Al 2p3/2 at 72.7 eV from the Fermi level in aluminium (as given by Preobrajenski et al., 2021), with HSE06 made to match r²SCAN on AlCl3 gas instead; O 1s at 539.9 eV in H2O gas (as given by Ozaki et al., 2016). ", "known_errors": "Our lab check was on OH, water and small molecules on oxides, half of them on TiO₂. r²SCAN missed 14 measured shifts between two lines of one element in one sample by 0.30 eV on average, or 11% of their mean size (HSE06 by 0.31 eV and PBEsol by 0.29 eV), and by 1.1 at most, and had the right sign in 14 of the 14 of 0.2 eV or more. It missed 4 distances between lines of unlike elements by 0.34 eV on average, or 0.16% (HSE06 by 0.26 eV and PBEsol by 0.53 eV), and by 0.5 at most. That met our own marks. The scale of Al is set in a metallic crystal, and carries over to other materials less well. On such scales r²SCAN's binding energies of gases were off from measurements by -0.1 to +0.1 eV for Sn, -1.2 to -0.3 eV for Ti, -1.1 to -0.3 eV for Cr, +0.3 to +0.4 eV for Fe and +0.2 to +0.9 eV for Co (at most 0.3%), and no other element was tested. A distance between such a line and another element's has that error too, and shifts between like compounds should be surer. On the molecules by which we chose the PAW files, r²SCAN's shifts differed on average from those of all-electron PySCF, whose whole core relaxes, by 0.04 eV for N (1%; 8 molecules; 0.02 eV in the final-state part alone), 0.05 eV for C (1%; 10 molecules; 0.03 eV in the final-state part alone), 0.15 eV for Al (6%; 6 molecules; 0.09 eV in the final-state part alone) and 0.03 eV for O (2%; 8 molecules; 0.05 eV in the final-state part alone). In tests on a few insulators and semiconductors, a line moved by 0.03 eV on average and 0.16 at most with the holes twice as far apart, at the same coverage (21 holes, in PBEsol); by 0.03 eV on average and 0.10 at most with a thicker slab (9 holes, in PBEsol); by 0.01 eV on average and 0.08 at most with a finer k-mesh (15 holes, in PBEsol); by 0.03 eV on average and 0.13 at most with a cutoff of 600 eV and exact projectors (9 holes, in r²SCAN). Between our thin slabs of one compound, the distance of the substrate's own lines from each other varies by up to about 0.4 eV (0.7 in SrTiO₃). No shift of a surface species from a free molecule was checked against measurements, and such a one also has the error of the face's vacuum level. The lines are for this coverage, and include the field of the species in the other cells. In three PBEsol tests outside metals, a quarter of the coverage moved a line by 0.14 to 0.37 eV, or 14 to 27% of the species' change to the vacuum level. A line also depends on its structure: bonds 0.02 Å shorter moved one molecule's Hf 4f by 0.22 eV.", "substrate": {"about": "Its own lines are of a hole on one atom near the clean slab's middle, which is only 3 Å under its outermost atoms, moved by their initial-state shifts to the mean of that element's atoms there.", "binding_energy_eV": {"Al 2p3/2": {"r²SCAN": 78.69, "HSE06": 78.57, "PBEsol": 78.47}, "O 1s": {"r²SCAN": 535.34, "HSE06": 535.24, "PBEsol": 535.46}}, "electronic_permittivity_in_the_slab's_middle_in_r²SCAN": 3.2, "change_of_the_vacuum_level_from_the_clean_face's_in_r²SCAN_eV": -0.88}, "lines": [{"line": "N 1s", "atom": "N1", "which_is": "N in aniline, bonded to 2 H and C, and to Al of the surface", "atoms_like_it_with_itself": 1, "bond_lengths_ang": {"H": [1.02, 1.02], "C": [1.44], "surface Al": [2.03]}, "height_over_the_clean_face's_outermost_heavy_atom_ang": 2.3, "binding_energy_eV": {"r²SCAN": 406.99, "HSE06": 407.03, "PBEsol": 406.95}, "shifts": [{"from": "free aniline's N bonded to 2 H and C", "eV": {"r²SCAN": 1.7, "HSE06": 1.75, "PBEsol": 1.64}, "initial-state_part_in_r²SCAN_eV": 2.57, "final-state_part_in_r²SCAN_eV": -0.87}], "in_r²SCAN": {"bader_charge_without_and_with_the_hole_e": [-1.35, -1.3], "species'_gain_of_bader_electrons_with_the_hole": 0.13, "correction_for_the_hole's_images_already_included_eV": 2.51}}, {"line": "C 1s", "atom": "C2", "which_is": "C in aniline, bonded to 2 C and N", "atoms_like_it_with_itself": 1, "bond_lengths_ang": {"C": [1.39, 1.39], "N": [1.44]}, "height_over_the_clean_face's_outermost_heavy_atom_ang": 2.5, "binding_energy_eV": {"r²SCAN": 291.95, "HSE06": 292.06, "PBEsol": 291.95}, "shifts": [{"from": "free aniline's C bonded to N and 2 C", "eV": {"r²SCAN": 0.62, "HSE06": 0.65, "PBEsol": 0.55}, "initial-state_part_in_r²SCAN_eV": 1.74, "final-state_part_in_r²SCAN_eV": -1.12}], "in_r²SCAN": {"bader_charge_without_and_with_the_hole_e": [0.19, -0.87], "species'_gain_of_bader_electrons_with_the_hole": 0.18, "correction_for_the_hole's_images_already_included_eV": 2.49}}, {"line": "C 1s", "atom": "C3", "which_is": "C in aniline, bonded to H and 2 C", "atoms_like_it_with_itself": 5, "bond_lengths_ang": {"H": [1.09], "C": [1.4, 1.4]}, "height_over_the_clean_face's_outermost_heavy_atom_ang": 2.6, "binding_energy_eV": {"r²SCAN": 290.72, "HSE06": 290.8, "PBEsol": 290.76}, "shifts": [{"from": "free aniline's C bonded to H and 2 C (the one at 289.69 eV in r²SCAN, 1.39 and 1.39 Å from its heavy neighbours)", "eV": {"HSE06": 1.05, "PBEsol": 0.99}, "initial-state_part_in_r²SCAN_eV": 1.83, "final-state_part_in_r²SCAN_eV": -0.8}], "in_r²SCAN": {"bader_charge_without_and_with_the_hole_e": [-0.3, -1.37], "species'_gain_of_bader_electrons_with_the_hole": 0.14, "range_of_the_like_atoms'_initial-state_shifts_from_this_one_eV": [-0.06, 0.12], "correction_for_the_hole's_images_already_included_eV": 2.52}}, {"line": "Al 2p3/2", "atom": "Al4", "which_is": "surface Al bonded to 3 O, and to N of the species", "atoms_like_it_with_itself": 1, "bond_lengths_ang": {"O": [1.71, 1.71, 1.71], "species N": [2.03]}, "height_over_the_clean_face's_outermost_heavy_atom_ang": 0.3, "binding_energy_eV": {"r²SCAN": 78.43, "HSE06": 78.36, "PBEsol": 78.33}, "shifts": [{"from": "the substrate's own line", "eV": {"r²SCAN": -0.26, "HSE06": -0.21, "PBEsol": -0.15}, "initial-state_part_in_r²SCAN_eV": -0.58, "final-state_part_in_r²SCAN_eV": 0.32}], "in_r²SCAN": {"bader_charge_without_and_with_the_hole_e": [2.46, 2.93], "correction_for_the_hole's_images_already_included_eV": 2.24}}], "agreement_of_the_functionals": {"shifts_whose_sign_they_agree_on": 4, "shifts_whose_sign_they_disagree_on": 0, "their_mean_span": "0.10 eV, or 11% of the shifts' mean size"}, "clean_face's_top_atoms'_binding_energies_in_r²SCAN_eV": ["Al bonded to 3 O, 0.0 Å deep: 79.04", "Al bonded to 6 O, 1.0 Å deep: 78.19", "Al bonded to 6 O, 1.3 Å deep: 78.65"], "structure": {"about": "In Å, with z along the outward normal. The atoms with lines are numbered, and the rest of the species and the slab's nearest atoms follow.", "cell_ang": [[12.576, 0.0, 0.0], [-6.288, 10.891, 0.0], [0.0, 0.0, 20.0]], "atoms": ["N1 0.00 0.00 0.00", "C2 -1.35 0.44 0.25", "C3 -3.98 1.30 0.34", "Al4 0.26 -0.14 -2.01", "C -1.62 1.81 0.28", "C -2.94 2.24 0.33", "C -3.69 -0.07 0.36", "C -2.37 -0.49 0.31", "H 0.18 -0.91 0.42", "H 0.68 0.67 0.35", "H -0.81 2.52 0.18", "H -3.16 3.30 0.28", "H -5.01 1.64 0.43", "H -4.49 -0.79 0.35", "H -2.14 -1.55 0.24", "O 1.81 -0.72 -2.42", "O -0.01 1.49 -2.46", "O -1.02 -1.19 -2.45", "Al -4.19 1.40 -2.02", "O -1.92 3.44 -2.43", "Al -0.62 -2.72 -3.29", "Al -1.53 1.91 -3.31", "Al 2.95 0.37 -3.28", "O -4.49 3.03 -2.42", "O -3.59 -1.59 -2.42", "O -2.66 0.82 -2.48", "O -1.25 0.49 -4.61", "O 0.49 -1.78 -4.58", "O 1.58 0.86 -4.58", "O 2.56 1.89 -2.40", "O 0.89 -3.15 -2.40", "Al 1.17 2.42 -3.56", "Al 2.05 -2.20 -3.55", "Al -2.41 -0.65 -3.59", "O -5.49 0.36 -2.41", "Al -0.63 4.53 -2.51", "Al -3.32 -3.26 -2.46", "Al 0.27 -0.14 -5.44", "O 0.95 3.92 -2.42"]}, "run_times": ["the ground state of a slab in VASP, in PBEsol and then r²SCAN and then HSE06, with its answer to a field (154 atoms): 1,456 s on 16 vCPUs (AMD EPYC).", "a core hole of a slab in VASP, in PBEsol and then r²SCAN and then HSE06, 4 runs (154 atoms): 689 to 1,740 s each on 16 vCPUs (AMD EPYC, Intel Xeon)."]}